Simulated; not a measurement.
{"formula": "Rb2KLuBr6", "space_group": "Fm-3m", "property": "band gap", "method": {"name": "HSE06, without phonons or spin–orbit coupling, but for the values that name the coupling", "program": "dft"}, "structure": {"cell": {"a": 11.483}, "sites": [["Rb", "8c", 0.25, 0.25, 0.25], ["K", "4a", 0, 0, 0], ["Lu", "4b", 0.5, 0.5, 0.5], ["Br", "24e", 0.2641, 0, 0]], "relaxed_in": "r²SCAN+rVV10", "starting_structure": "a calculated one from the Alexandria database"}, "values": {"band_gap_eV": 5.22, "gap_type": "direct", "valence_top_at": "Γ", "conduction_bottom_at": "Γ", "least_direct_gap_eV": 5.22, "band_gap_with_spin_orbit_eV": 5.13}, "ground_state": {"method": "r²SCAN+rVV10", "program": "dft", "energy_above_hull_meV_per_atom": 58, "band_gap_eV": 4.65, "magnetic_order": "none"}, "notes_on_the_results": {"notes": ["The gap with spin–orbit coupling is HSE06's, less the 0.09 eV that the coupling takes from the gap in r²SCAN on this structure."], "on_the_method": {"known_error": "In our tests on ten ionic halides to which it gave 4 to 6 eV, HSE06 was 1.1 to 2.6 eV narrower than the measured band gap."}}, "run_times": {"this_property": ["HSE06 single point with band energies (10 atoms, 16 k-points, bands at 2 k-points): 18 s on 16 vCPUs (Intel Xeon).", "r²SCAN single point, 2 runs (10 atoms): 9 s (3×3×3 k-mesh) and 12 s (5×5×5 k-mesh) on 4 vCPUs (Intel Xeon).", "r²SCAN single point with band energies, 2 runs (10 atoms, 3×3×3 k-mesh): 9 s (bands at 2 k-points) and 15 s (bands at 22 k-points) on 4 vCPUs (Intel Xeon).", "r²SCAN+SOC single point with band energies (10 atoms, 3×3×3 k-mesh, with a search for the band edges over many further k-points): 10 s on 16 vCPUs (Intel Xeon).", "Together these used 10 vCPU-minutes.", "Of these, the runs added for a study of the band edges with spin–orbit coupling (methods run: r²SCAN, r²SCAN+SOC) used 5.7 vCPU-minutes.", "A calculation may also rest on runs that weren't added for it."]}}